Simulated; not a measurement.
{"formula": "RbNaAg2Cl4", "space_group": "I222", "property": "band gap", "method": {"name": "HSE06, without phonons or spin–orbit coupling, but for the values that name the coupling", "program": "dft", "known_error": "In our tests on 80 compounds of Cu or Ag, HSE06 missed the measured gap by 0.35 eV on average, and was usually too narrow."}, "notes": ["HSE06's band edges were sought on its k-mesh, at points where the ground state's bands lie at or near their edges, and where its own levels pointed to a narrower gap. So a place that symmetry doesn't fix is usually taken from those bands, and is only rough.", "Coordinates of k are in the reciprocal axes of the conventional cell."], "values": {"band_gap_eV": 2.84, "gap_type": "indirect", "valence_top_at": "zone-boundary point k = (0, 0, 1)", "conduction_bottom_at": "Γ", "least_direct_gap_eV": 3.79, "least_direct_gap_at": "near k = (0, 0, 0.34)", "band_gap_with_spin_orbit_eV": 2.83}, "structure": {"cell": {"a": 7.093, "b": 7.429, "c": 7.97}, "sites": [["Rb", "2a", 0, 0, 0], ["Na", "2c", 0, 0, 0.5], ["Ag", "4j", 0, 0.5, 0.1827], ["Cl", "8k", 0.2311, 0.2028, 0.3166]], "relaxed_in": "r²SCAN+rVV10", "starting_structure": "a calculated one from the Alexandria database"}, "ground_state": {"method": "r²SCAN+rVV10", "program": "dft", "energy_above_hull_meV_per_atom": 52, "band_gap_eV": 1.96, "magnetic_order": "none"}, "notes_on_the_results": {"notes": ["The gap with spin–orbit coupling is HSE06's, less the 0.01 eV that the coupling takes from the gap in r²SCAN on this structure."]}, "run_times": {"this_property": ["HSE06 single point with band energies (8 atoms, 45 k-points, bands at 2 k-points): 26 s on 16 vCPUs (Intel Xeon).", "r²SCAN single point, 2 runs (8 atoms): 14 s (192 k-points) and 18 s (45 k-points) on 4 vCPUs (Intel Xeon).", "r²SCAN single point with band energies, 3 runs (8 atoms, 45 k-points): from 8 s to 24 s (both of those: bands at 15 k-points) on 4 vCPUs (Intel Xeon), summing to 45 s.", "r²SCAN+SOC single point with band energies (8 atoms, 45 k-points, with a search for the band edges over many further k-points): 43 s on 16 vCPUs (Intel Xeon).", "Together these used 24 vCPU-minutes.", "Of these, the runs added for a study of the band edges with spin–orbit coupling (methods run: r²SCAN, r²SCAN+SOC) used 17 vCPU-minutes.", "A calculation may also rest on runs that weren't added for it."]}}